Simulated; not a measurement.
{"formula": "NbW4Si10", "space_group": "I4/mmm", "property": "electric field gradients and quadrupole couplings", "method": {"name": "r²SCAN", "program": "dft", "known_error": "In our tests on 74 crystals, 83 quadrupole couplings of various elements lay typically 10% from the measured ones, and within 25% four times in five, though small ones can be far off."}, "notes": ["Spin–orbit coupling is left out, which can move the gradients at and beside W. In our tests it moved some heavy elements' by next to nothing, and Bi's in Bi₂Se₃ by over half."], "caution": "Some of these results are doubtful; see the notes after them.", "values": {"sites": null}, "structure": {"cell": {"a": 3.219, "c": 39.461}, "sites": [["Nb", "2a", 0, 0, 0], ["W", "4e", 0, 0, 0.2006], ["W", "4e", 0, 0, 0.3982], ["Si", "4e", 0, 0, 0.0683], ["Si", "4e", 0, 0, 0.1341], ["Si", "4e", 0, 0, 0.2668], ["Si", "4e", 0, 0, 0.3322], ["Si", "4e", 0, 0, 0.4652]], "relaxed_in": "r²SCAN", "starting_structure": "a calculated one, made by putting other elements into a structure from the Materials Project or the Crystallography Open Database and relaxing it with the learned potential PET-OMat"}, "ground_state": {"method": "r²SCAN", "program": "dft", "energy_above_hull_meV_per_atom": 20, "magnetic_order": "none"}, "notes_on_the_results": {"notes": ["The gradients are for atoms at rest. Vzz is the tensor's principal value of largest size, in 10²¹ V/m², and η its asymmetry. C_Q is the size of eQVzz/h, for ⁹³Nb, which has spin 9/2 and Q = −320 mb (Stone, IAEA, INDC(NDS)-0833, 2021). A site's number counts its element's sites in the structure's order. None is given as a value, since a gradient at Nb didn't settle.", "The gradient at Nb didn't settle, since its Vzz of about +0.25 changes by 0.21 on a coarser mesh of k-points.", "Vzz at other sites: W1 −19.3, W2 −17.8, Si1 −1.31, Si2 −0.94, Si3 −1.08, Si4 −1.24, Si5 −0.41.", "At another element's site that isn't called unsure, a coarser mesh of k-points may change the gradient by up to a quarter, or by 0.04 × 10²¹ V/m² where it is small."]}, "run_times": {"this_property": ["r²SCAN single point with electric field gradients (15 atoms, 900 k-points): 11 s on 16 vCPUs (AMD EPYC).", "r²SCAN single point with electric field gradients (15 atoms, 484 k-points): 19 s on 4 vCPUs (AMD EPYC).", "Together these used 4.2 vCPU-minutes."]}}